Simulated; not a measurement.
{"formula": "Al2(HPO3)3", "space_group": "P6_3/m", "property": "Bader charges", "method": {"name": "r²SCAN, with Bader's analysis of the density", "program": "our DFT code", "known_error": "In our tests on over 100 crystals, our DFT code's and VASP's mean charges of an element differed by 0.01 e in the median, and by about 0.3 e at most, in perchlorates, where our DFT code's match a calculation with all the electrons."}, "notes": ["A Bader charge is not an oxidation state: in a salt it's usually smaller, and in an alloy it also counts how the atoms share the space.", "Our own script averages the atoms' charges, and gives any maximum of the density on a bond between two like atoms of a non-metal or metalloid to those atoms.", "The remaining notes are on the crystal's structure and ground state.", "The gap in r²SCAN is typically 20 to 30% too narrow, by our tests."], "values": {"mean_charges_e": {"Al": 2.62, "H": -0.59, "P": 3.72, "O": -1.63}, "mean_basin_volumes_Å3": {"Al": 3.2, "H": 10.7, "P": 3.5, "O": 15.4}}, "structure": {"cell": {"a": 7.879, "c": 7.105}, "sites": [["Al", "4f", "1/3", "2/3", 0.0555], ["H", "6h", 0.0151, 0.1764, 0.25], ["P", "6h", 0.3612, 0.0495, 0.25], ["O", "6h", 0.1368, 0.5175, 0.25], ["O", "12i", 0.1654, 0.7216, 0.571]], "relaxed_in": "r²SCAN", "starting_structure": "a calculated one from the Open Quantum Materials Database"}, "ground_state": {"method": "r²SCAN", "program": "our DFT code", "energy_above_hull_meV_per_atom": 0, "magnetic_order": "none"}, "run_times": {"this_property": ["Our DFT code, r²SCAN single point with Bader charges (34 atoms, 150 k-points): 24 s on 16 vCPUs (Intel Xeon)."]}}